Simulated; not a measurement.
{"formula": "Y5Ir3", "space_group": "P4/ncc", "property": "surface energy and work function", "of": {"face": "(1 0 0)", "termination": "Y, with Ir at 0.59 Å beneath it as cut"}, "method": {"name": "r²SCAN on a slab", "program": "dft", "known_error": "In our r²SCAN tests, work functions were 0.2 eV too low on average and up to 0.7 (37 faces of 16 crystals), and five elements' mean surface energies within 21% of measurement; compounds' are untested."}, "notes": ["The surface stress is rough: in our test on one face of a metal, it went from 0.8 to 1.9 N/m with the mesh and the thickness.", "The cut breaks 17.3 Y–Ir (2.86 to 3.16 Å) and 11.5 Y–Y (3.40 to 3.58 Å) bonds per nm², for the two new faces together.", "The slab is bare and stoichiometric. A learned potential (PET-OMat) chose its cut and starting positions, from which r²SCAN relaxed it. A reconstruction may have been missed, and no other thickness was tried.", "The values leave out spin–orbit coupling."], "caution": "The crystal's structure or ground state is in some doubt; see the notes after the results.", "values": {"surface_energy_J_per_m2": 1.3, "work_function_eV": 3.22, "tensile_surface_stress_averaged_over_directions_N_per_m": 0.0, "outer_atoms_move_out_from_slab_middle_A": {"Y": -0.06}}, "structure": {"origin_choice": 2, "cell": {"a": 10.877, "c": 6.393}, "sites": [["Y", "4b", 0.75, 0.25, 0], ["Y", "16g", 0.0421, 0.1613, 0.1141], ["Ir", "4c", 0.25, 0.25, 0.3665], ["Ir", "8f", 0.0968, 0.9032, 0.25]], "relaxed_in": "r²SCAN", "starting_structure": "a calculated one from the Materials Project", "slab": {"atoms": 32, "thickness_A": 10.9, "surface_cell": {"a": 6.39, "b": 10.88, "gamma": 90.0}}}, "ground_state": {"method": "r²SCAN", "program": "dft", "energy_above_hull_meV_per_atom": 0, "magnetic_order": "none"}, "notes_on_the_results": {"notes": ["The remaining notes are on the crystal's structure and ground state.", "Learned potentials relaxed some other structures of this formula and put them higher, and DFT didn't calculate them, so one may still be lower."]}, "run_times": {"this_property": ["The learned potential PET-OMat, first guess at the structure, which DFT may not use (32 atoms): 14 s on 4 vCPUs (AMD EPYC).", "The learned potential PET-OMat, screening and relaxations of candidate slabs, 5 runs: from 55 s (at most 112 atoms, 1 face) to 5.4 min (at most 112 atoms, 9 faces) on 16 vCPUs (AMD EPYC), summing to 12 min.", "r²SCAN relaxation in a fixed cell, 5 runs (cell with vacuum): from 39 s (32 atoms, 24 k-points, 5 steps) to 4.2 min (64 atoms, 18 k-points, 5 steps) on 16 vCPUs (AMD EPYC), summing to 11 min.", "r²SCAN single point, 8 runs: from 26 s (32 atoms, 45 k-points, cell with vacuum) to 3.0 min (64 atoms, 36 k-points, cell with vacuum) on 16 vCPUs (AMD EPYC), summing to 11 min.", "Together these used 9.2 vCPU-hours.", "These runs were for 5 cuts of its faces together."]}}